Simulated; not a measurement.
{"formula": "LaGa2Ge2", "space_group": "I4/mmm", "property": "optical response and colour of a metal", "method": {"name": "r²SCAN", "program": "dft", "known_error": "In our tests on 21 metals, its reflectance near 633 nm missed the measured one by 4 percentage points in the median, but by 19 to 28 in copper, TiN and AuAl₂, and in an earlier test by 38 in VN."}, "notes": ["The spectrum is that of independent particles, without local fields or spin–orbit coupling. The free electrons' damping isn't calculated, but taken as 0.1 eV. The transitions between bands are smeared by 0.1 eV, and their lifetimes, which would smooth peaks and dips, are left out.", "A reflectance is a flat surface's at normal incidence, and the colour is that of its mirror reflection in daylight. They and ε are means over polarisations. The film is free-standing and has that mean ε, and the sunlight is AM1.5G. The sphere is far smaller than the wavelength, and a value for a range is a mean over photon energy.", "r²SCAN misplaces the f levels of La, so the transitions from or to them are unreliable.", "The lowest plasmon is taken as the first energy at which ε₁ rises through zero with an ε₂ under 2, or under 5 if that zero is sharp. The strongest peak of energy loss can lie far higher. Over 8 eV ε₁ often grazes zero, so the plasmon can be many eV wide, and another zero could have counted. Its energy hasn't been tested against measurement."], "caution": "The crystal's structure or ground state is in some doubt; see the notes after the results.", "structure": {"cell": {"a": 4.786, "c": 9.264}, "sites": [["La", "2a", 0, 0, 0], ["Ga", "4e", 0, 0, 0.3656], ["Ge", "4d", 0, 0.5, 0.25]], "relaxed_in": "r²SCAN", "starting_structure": "a calculated one from the Open Quantum Materials Database"}, "values": {"unscreened_plasma_energy_of_free_electrons_eV": 6.37, "least_unscreened_plasma_energy_over_polarisations_eV": 2.61, "polarisation_of_plasmon_and_onset": "across c", "lowest_plasmon_eV": 14.12, "interband_onset_eV": null, "reflectance_percent": {"450 nm": 65, "550 nm": 64, "633 nm": 66, "650 nm": 66}, "permittivity_at_633_nm": {"ε1": -8.0, "ε2": 29}, "interband_ε2": {"0.5 eV": 49, "0.75 eV": 21, "1 eV": 26, "1.25 eV": 34, "1.5 eV": 41, "2 eV": 28, "3 eV": 19, "5 eV": 6.6}, "plasmonic_quality_−ε1/ε2_at_633_nm": 0.28, "colour_CIELAB": {"L*": 84, "a*": 1, "b*": 0, "C*": 1}, "sunlight_absorbed_by_an_opaque_piece_percent": 32, "daylight_through_a_10_nm_film_percent": 15, "width_of_hyperbolic_range_eV": 0.43, "absorption_of_a_small_sphere_in_water_um2_per_um3": {"400 to 700 nm": 10, "700 to 1350 nm": 3.0}, "mean_interband_ε2_from_800_to_2500_nm": 31}, "ground_state": {"method": "r²SCAN", "program": "dft", "energy_above_hull_meV_per_atom": 92, "magnetic_order": "none"}, "notes_on_the_results": {"notes": ["The free electrons' plasma energy is 6.37 eV (7.6 across c and 2.6 along c). The plasmon is given for light polarised across c, where the crystal conducts best. With the transitions between bands, the lowest plasmon lies at 14.12 eV, where that polarisation's ε₁ rises through zero and ε₂, with the free electrons' part, is 0.20.", "Up to 8 eV, the mean ε₂ of the transitions between bands has a local peak of 42 at 1.5 eV. For light polarised across c, the ε₂ of the transitions between bands is already over 1 at 0.3 eV, the lowest energy that is looked at, so no onset is given. A clear window, in which it stays under 1 just above the plasmon, is looked for only where the plasmon lies under 5 eV.", "At 633 nm, by axis, ε is −14 + 28i across c and 3.5 + 31i along c. Depending on the polarisation, it reflects 69% across c and 59% along c, a contrast of 10 points.", "The absorption of a small sphere of it in water has no strong, clear peak between 0.5 and 5 eV, but rises to 66 μm² per μm³ by 5 eV. The sphere's plasmon needs ε₁ near −3.5 and a small ε₂.", "From 0.57 eV to 1.00 eV the crystal is hyperbolic: ε₁ is negative for one polarisation and positive for another, and in both larger in size than ε₂. The loss matters least at 0.83 eV, where ε is −65 + 32i across c and 32 + 16i along c. Its lower end is set by the positive ε₁, and just beyond it ε is 18 + 19i along c. Its upper end is set by the negative ε₁, and just beyond it ε is −32 + 32i across c.", "The remaining notes are on the crystal's structure and ground state.", "Another structure of this formula, one built by analogy with a form of LaAl₂Ge₂, in space group P-3m1, lies 55 meV per atom below the crystal."]}, "run_times": {"this_property": ["r²SCAN single point with independent-particle optics (5 atoms, 600 k-points, 77 bands, k·p interpolation between the k-points): 71 s on 4 vCPUs (Intel Xeon)."]}}